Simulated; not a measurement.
{"formula": "Sc3PtAl3Sn2", "space_group": "P-62m", "property": "optical response and colour of a metal", "method": {"name": "r²SCAN", "program": "dft", "known_error": "In our tests on 21 metals, its reflectance near 633 nm missed the measured one by 4 percentage points in the median, but by 19 to 28 in copper, TiN and AuAl₂, and in an earlier test by 38 in VN."}, "notes": ["The spectrum is that of independent particles, without local fields or spin–orbit coupling. The free electrons' damping isn't calculated, but taken as 0.1 eV. The transitions between bands are smeared by 0.1 eV, and their lifetimes, which would smooth peaks and dips, are left out.", "A reflectance is a flat surface's at normal incidence, and the colour is that of its mirror reflection in daylight. They and ε are means over polarisations. The film is free-standing and has that mean ε, and the sunlight is AM1.5G. The sphere is far smaller than the wavelength, and a value for a range is a mean over photon energy. The dip is the lowest clear local minimum from 390 to 750 nm, and its place is only rough.", "The lowest plasmon is taken as the first energy at which ε₁ rises through zero with an ε₂ under 2, or under 5 if that zero is sharp. The strongest peak of energy loss can lie far higher. Over 8 eV ε₁ often grazes zero, so the plasmon can be many eV wide, and another zero could have counted. Its energy hasn't been tested against measurement."], "structure": {"cell": {"a": 7.004, "c": 4.146}, "sites": [["Sc", "3f", 0.3975, 0, 0], ["Pt", "1a", 0, 0, 0], ["Al", "3g", 0.7724, 0, 0.5], ["Sn", "2d", "1/3", "2/3", 0.5]], "relaxed_in": "r²SCAN", "starting_structure": "a calculated one from the Alexandria database"}, "values": {"unscreened_plasma_energy_of_free_electrons_eV": 3.3, "least_unscreened_plasma_energy_over_polarisations_eV": 2.63, "polarisation_of_plasmon_and_onset": "across c", "lowest_plasmon_eV": 14.91, "interband_onset_eV": null, "reflectance_percent": {"450 nm": 45, "550 nm": 48, "633 nm": 53, "650 nm": 53}, "permittivity_at_633_nm": {"ε1": 5.2, "ε2": 23}, "dip_in_reflectance": {"wavelength_nm": 440, "reflectance_percent": 45}, "interband_ε2": {"0.5 eV": 19, "0.75 eV": 11, "1 eV": 14, "1.25 eV": 20, "1.5 eV": 20, "2 eV": 22, "3 eV": 18, "5 eV": 10}, "colour_CIELAB": {"L*": 75, "a*": 3, "b*": 3, "C*": 5}, "sunlight_absorbed_by_an_opaque_piece_percent": 50, "daylight_through_a_10_nm_film_percent": 24, "width_of_hyperbolic_range_eV": 0.0, "absorption_of_a_small_sphere_in_water_um2_per_um3": {"400 to 700 nm": 12, "700 to 1350 nm": 4.2}, "mean_interband_ε2_from_800_to_2500_nm": 16}, "ground_state": {"method": "r²SCAN", "program": "dft", "energy_above_hull_meV_per_atom": 27, "magnetic_order": "none"}, "notes_on_the_results": {"notes": ["The free electrons' plasma energy is 3.30 eV (3.6 across c and 2.6 along c). The plasmon is given for light polarised across c, where the crystal conducts best. That polarisation's ε₁ first rises through zero at 0.84 eV, but with an ε₂ of 15 that is too damped to count as a plasmon. The lowest zero that is sharp, or has little loss, is the plasmon at 14.91 eV.", "Up to 8 eV, the mean ε₂ of the transitions between bands has local peaks of 25 at 1.8 eV and 20 at 3.2 eV. For light polarised across c, the ε₂ of the transitions between bands is already over 1 at 0.3 eV, the lowest energy that is looked at, so no onset is given. A clear window, in which it stays under 1 just above the plasmon, is looked for only where the plasmon lies under 5 eV.", "At 633 nm, depending on the polarisation, it reflects 52% across c and 54% along c, a contrast of 2 points.", "The absorption of a small sphere of it in water has no strong, clear peak between 0.5 and 5 eV, but rises to 51 μm² per μm³ by 5 eV. The sphere's plasmon needs ε₁ near −3.5 and a small ε₂.", "From 0.58 eV to 0.83 eV, ε₁ is negative for one polarisation and positive for another, and that is the widest of several such stretches. But to count as hyperbolic it has to be larger in size than ε₂ in both, and no such range is 0.05 eV wide. Within that stretch it comes nearest at 0.66 eV, where ε is −16 + 18i across c and 7.7 + 8.6i along c."]}, "run_times": {"this_property": ["r²SCAN single point with independent-particle optics (9 atoms, 396 k-points, 118 bands, k·p interpolation between the k-points): 80 s on 4 vCPUs (AMD EPYC)."]}}